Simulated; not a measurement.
{"formula": "Sr3Pt4Ga2", "space_group": "C2/m", "property": "Bader charges", "method": {"name": "r²SCAN, with Bader's analysis of the density", "program": "our DFT code", "known_error": "In our tests on over 100 crystals, our DFT code's and VASP's mean charges of an element differed by 0.01 e in the median, and by about 0.3 e at most, in perchlorates, where our DFT code's match a calculation with all the electrons."}, "notes": ["Sites are numbered by element in the order of the structure's list, and are given only where an element's atoms differ by 0.05 e or more.", "A Bader charge is not an oxidation state: in a salt it's usually smaller, and in an alloy it also counts how the atoms share the space.", "Our own script averages the atoms' charges, and gives any maximum of the density on a bond between two like atoms of a non-metal or metalloid to those atoms.", "Electrons between the atoms, as in an electride, count as an atom's unless the density has a maximum there.", "The values leave out spin–orbit coupling."], "values": {"mean_charges_e": {"Sr": 1.4, "Pt": -1.25, "Ga": 0.42}, "charges_of_unlike_sites_e": {"Sr1": 1.43, "Sr2": 1.38, "Pt1": -1.32, "Pt2": -1.19}, "mean_basin_volumes_Å3": {"Sr": 18.2, "Pt": 29.1, "Ga": 16.3}}, "structure": {"cell": {"a": 11.259, "b": 4.39, "c": 8.708, "beta": 108.72}, "sites": [["Sr", "2a", 0, 0, 0], ["Sr", "4i", 0.3747, 0, 0.3018], ["Pt", "4i", 0.1048, 0, 0.4264], ["Pt", "4i", 0.2812, 0, 0.9231], ["Ga", "4i", 0.3244, 0, 0.6611]], "relaxed_in": "r²SCAN", "starting_structure": "a calculated one from the Alexandria database"}, "ground_state": {"method": "r²SCAN", "program": "our DFT code", "energy_above_hull_meV_per_atom": 46, "magnetic_order": "none"}, "repeats": [{"of": "Bader's analysis", "report": ["The program critic2 divided VASP's r²SCAN density of our DFT code's structure among the atoms by Bader's method.", "Bader charges, in e, as each element's mean: Sr +1.39, Pt −1.25 and Ga +0.42.", "Where an element's atoms differ, their charges by site are: Sr1 +1.43, Sr2 +1.37, Pt1 −1.31 and Pt2 −1.19."]}], "notes_on_the_results": {"notes": ["The remaining notes are on the crystal's structure and ground state.", "Another structure of this formula, one from Alexandria in space group C2/m too but with its atoms arranged differently, lies 17 meV per atom below the crystal."]}, "run_times": {"this_property": ["Our DFT code, r²SCAN single point with Bader charges (9 atoms, 480 k-points): 10 s on 16 vCPUs (AMD EPYC)."]}}